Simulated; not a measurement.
{"formula": "Ba(OH)I", "space_group": "Pnma", "property": "point defect", "of": {"defect": "interstitial I"}, "method": {"name": "r²SCAN+rVV10 supercell at one k-point, searched from several starting structures in PBEsol, corrected for its size, and set against HSE06's band edges", "program": "VASP 6.6.1, with our DFT code for the band edges and the permittivity, and pydefect 0.10.1 for the correction"}, "notes": ["Charges from +1 to −1 were calculated, in a supercell of 64 atoms whose images lie 12.0 Å apart. There, at one mean-value k-point, away from Γ, VASP relaxed eleven defect structures with PBEsol, and then, with r²SCAN+rVV10, the best at each charge that the defect held. A relaxation stops, often at its first step in the second functional, once it is predicted to gain under 4 meV more in the first or 8 meV in the second, and that gain is counted. One that runs out of steps may have up to 50 meV left. The size correction (after Kumagai and Oba) uses a static permittivity of 7.2 to 9.9 by axis.", "Each charge's spin was chosen at a k-point that splits degenerate levels, and in PBEsol unless another came close there, so a higher one may be the true one. Only its likeliest places were calculated, so a lower one may have been missed. Only the nearest neighbours are listed, so longer bonds may be left out.", "The remaining notes are on the crystal's structure and ground state.", "The gap in r²SCAN+rVV10 is typically 20 to 30% too narrow, by our tests.", "With spin–orbit coupling a gap in r²SCAN+rVV10 is usually too narrow, so it needn't be nearer the real one than the gap without."], "caution": "Some of these results are doubtful; see the notes after them.", "structure": {"cell": {"a": 7.981, "b": 4.481, "c": 11.002}, "sites": [["Ba", "4c", 0.1884, 0.25, 0.0813], ["O", "4c", 0.3676, 0.25, 0.4646], ["H", "4c", 0.285, 0.25, 0.4005], ["I", "4c", 0.4695, 0.25, 0.8195]], "relaxed_in": "r²SCAN+rVV10", "starting_structure": "a calculated one from the Materials Project"}, "values": {"stable_charges": null, "transition_levels": null, "formation_energy_with_fermi_level_at_valence_band_top_eV": null, "formation_energy_with_fermi_level_in_mid_gap_eV": null}, "ground_state": {"method": "r²SCAN+rVV10", "program": "our DFT code", "energy_above_hull_meV_per_atom": 0, "magnetic_order": "none"}, "notes_on_the_results": {"notes": ["The band edges are HSE06's, by our DFT code, 5.3 eV apart. Aligned by the mean electrostatic potential, HSE06's valence-band top lies 0.43 eV below r²SCAN+rVV10's, and its conduction-band bottom 0.15 eV above r²SCAN+rVV10's, whose gap is 4.70 eV with the supercell's settings. These values leave out spin–orbit coupling, which narrows the ground state's gap by 0.28 eV. Unless it is said below, a deep level stays put while those edges move, so its depth changes by that edge's shift.", "The defect's levels aren't settled, since at a charge of −1 the whole cell rearranged. Started from the same rearrangement, the perfect supercell gains nothing that matters in PBEsol, so the rearrangement is the defect's own, and reaches too far for this cell.", "The study goes on without counting those runs of the defect, so none of the numbers below is settled. That leaves no calculated state at a charge of −1, though one there may be stable. It may lie far lower, so any formation energy below may be far too high, and any charge beyond those that were calculated is a guess. As the Fermi level rises through the gap, the defect's charge goes from +1 to 0. (+1/0) lies 1.95 eV above the valence-band top and 3.33 eV below the conduction-band bottom.", "At a charge of 0, with one unpaired electron and 93% of the atoms' spin on three I, it has 2 H at 2.42 to 2.75 Å and 2 Ba at 3.35 to 3.40 Å, and 2 I atoms have moved 0.9 Å away from it. At a charge of +1, it has 2 H at 2.50 to 2.89 Å, 2 I at 2.86 Å and 2 Ba at 3.45 Å, and one Ba atom has moved 0.7 Å away from it.", "Formation energy, not settled: 3.28 eV with the Fermi level in mid-gap (1.34 eV at the valence-band top and 3.28 eV at the conduction-band bottom), under the conditions of growth that favour the defect most, with a chemical potential, counted from the element at 0 K, of −1.06 eV for I, in equilibrium with I₂ gas at 1000 K and 1 bar. Under the conditions that favour it least, it costs 0.91 eV more.", "At a charge of −1 at least one starting structure didn't settle, or rearranged the whole cell, and is left out.", "These further numbers aren't settled. A state at a charge of −1 isn't counted, since the whole cell rearranged. If it is counted, then by r²SCAN+rVV10's own states, at +1, 0 and −1, (0/−1) lies 2.34 eV above the valence-band top. The formation energy in mid-gap is then 2.99 eV, under the conditions of growth that favour the defect most."], "on_the_method": {"known_error": "This sort of defect wasn't checked systematically, but donors' levels deeper than 0.1 eV were 0.4 eV from measured ones on average, and anion vacancies' 0.6 eV; formation energies were 0.5 eV off for Schottky and Frenkel pairs, nearly all in halides, and a like calculation of neutral oxygen vacancies was 0.8 eV off."}}, "run_times": {"this_property": ["Our DFT code, r²SCAN single point, 2 runs (16 atoms): 10 s (30 k-points) and 23 s (108 k-points) on 4 vCPUs (AMD EPYC).", "Our DFT code, r²SCAN single point with band energies (16 atoms, 30 k-points, bands at 66 k-points): 23 s on 16 vCPUs (Intel Xeon).", "Our DFT code, r²SCAN single point with band energies, 2 runs (16 atoms, 30 k-points): 13 s (bands at 6 k-points) and 14 s (bands at 9 k-points) on 4 vCPUs (AMD EPYC).", "Our DFT code, HSE06 single point with band energies (16 atoms, 20 k-points, bands at 2 k-points): 66 s on 16 vCPUs (AMD EPYC).", "Our DFT code, r²SCAN single point with band energies (16 atoms, 72 k-points, bands at 4 k-points): 18 s on 4 vCPUs (Intel Xeon).", "Our DFT code, r²SCAN DFPT Γ-point phonons, permittivity and Born charges with their ground state (16 atoms, 30 k-points, further k-points of its own for the field's response): 44 s on 16 vCPUs (AMD EPYC).", "pydefect, finite-size charge corrections, 12 runs: 2 to 3 s each on 4 vCPUs (AMD EPYC), summing to 35 s.", "Its runs, timed or not, include those on the perfect crystal, and any on an element, but not those behind its hull of competing phases."]}}